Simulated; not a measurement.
{"formula": "SrIr2GeSi", "space_group": "I4mm", "property": "Mössbauer parameters", "of": {"nucleus": "193Ir"}, "method": {"name": "r²SCAN", "program": "our DFT code", "known_error": "These runs use's own PAW data, which differ from the ground state's."}, "notes": ["Spin–orbit coupling is left out, which can move the gradients at and beside Ir. In our tests it moved some heavy elements' by next to nothing, and Bi's in Bi₂Se₃ by over half."], "structure": {"cell": {"a": 4.16, "c": 10.642}, "sites": [["Sr", "2a", 0, 0, 0], ["Ir", "4b", 0, 0.5, 0.2458], ["Ge", "2a", 0, 0, 0.3731], ["Si", "2a", 0, 0, 0.6381]], "relaxed_in": "r²SCAN", "starting_structure": "a calculated one from the Open Quantum Materials Database"}, "values": {"sites": {"Ir": {"isomer_shift_mm_per_s": -0.41, "quadrupole_splitting_mm_per_s": -0.81, "Vzz_1e21_V_per_m2": -5.07, "asymmetry": 0.46, "Vzz_axis": "at right angles to c"}}}, "ground_state": {"method": "r²SCAN", "program": "our DFT code", "energy_above_hull_meV_per_atom": 0, "magnetic_order": "none"}, "repeats": [{"of": "a Mössbauer calculation", "report": ["Mössbauer parameters of ¹⁹³Ir, by VASP in r²SCAN, for the crystal at rest and without moments. Every atom is held where it was in our DFT code's calculation of the quadrupole splitting.", "Ir: quadrupole splitting +1.84 mm/s, from Vzz = +11.0 along c and η = 0.72.", "Vzz is in 10²¹ V/m², and the splitting is for Q = +751 mb.", "Spin–orbit coupling is left out, which can move the gradients at and beside Ir.", "By ABINIT in r²SCAN, with every atom held where it was in our DFT code's calculation, the isomer shift of ¹⁹³Ir is −0.38 mm/s at Ir. ABINIT freezes the core electrons, so it has a straight-line calibration of its own, which misses 7 measured sites by 0.18 mm/s on average.", "ABINIT's shift is for our DFT code's structure, and comes from a line of its own, fitted to nearly the same measured crystals. The number of sites follows from the structure, which the repeat holds, so it isn't checked.", "In our repeats of about 150 crystals, VASP's gradients of over 10²¹ V/m² at Os to Hg differed in size from those of our DFT code by a median 19%, and were the larger four times in five."]}], "notes_on_the_results": {"notes": ["The parameters are for atoms at rest. Velocities are for the γ ray of 73 keV. The splitting has the sign of eQVzz, for the ground level's tabulated quadrupole moment Q of +751 mb (Stone, IAEA, INDC(NDS)-0833, 2021).", "By Löwdin's projections in our DFT code, Ir's d orbitals hold 8.10 electrons, and dxy + dx²−y² − (dxz + dyz)/2 − dz² is +0.10, with z along the axis of Vzz. These counts move charge from anions to cations, so they compare only between sites with like neighbours, and to about 0.03 electron. A positive imbalance makes Vzz more positive, but uneven p orbitals, which aren't counted, often outweigh it.", "The isomer shift is against Ir metal, from the density at the nucleus by a straight line that is fitted to the measured shifts of 7 sites. So few sites make the known error itself unsure, and five of them are complex ions, which we calculated in salts of our own choice."]}, "run_times": {"this_property": ["Our DFT code, r²SCAN single point with electric field gradients (5 atoms, 4,608 k-points): 87 s on 4 vCPUs (Intel Xeon).", "Our DFT code, r²SCAN single point with electric field gradients on a coarser k-mesh as a check (5 atoms, 2,025 k-points): 45 s on 4 vCPUs (Intel Xeon).", "Our DFT code, r²SCAN single point (5 atoms, 972 k-points): 16 s on 4 vCPUs (AMD EPYC).", "Together these used 9.9 vCPU-minutes."]}}